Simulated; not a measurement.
{"formula": "Li2PdAuCd4", "space_group": "P4/mmm", "property": "Bader charges", "method": {"name": "r²SCAN, with Bader's analysis of the density", "program": "our DFT code", "known_error": "In our tests on over 100 crystals, our DFT code's and VASP's mean charges of an element differed by 0.01 e in the median, and by about 0.3 e at most, in perchlorates, where our DFT code's match a calculation with all the electrons."}, "notes": ["A Bader charge is not an oxidation state: in a salt it's usually smaller, and in an alloy it also counts how the atoms share the space.", "Our own script averages the atoms' charges, and gives any maximum of the density on a bond between two like atoms of a non-metal or metalloid to those atoms.", "Electrons between the atoms, as in an electride, count as an atom's unless the density has a maximum there.", "The values leave out spin–orbit coupling."], "structure": {"cell": {"a": 4.54, "c": 6.821}, "sites": [["Li", "1a", 0, 0, 0], ["Li", "1d", 0.5, 0.5, 0.5], ["Pd", "1b", 0, 0, 0.5], ["Au", "1c", 0.5, 0.5, 0], ["Cd", "4i", 0, 0.5, 0.258]], "relaxed_in": "r²SCAN", "starting_structure": "a calculated one from the Alexandria database"}, "values": {"mean_charges_e": {"Li": 0.86, "Pd": -0.8, "Au": -1.02, "Cd": 0.02}, "mean_basin_volumes_Å3": {"Li": 3.6, "Pd": 21.9, "Au": 25.9, "Cd": 21.4}}, "ground_state": {"method": "r²SCAN", "program": "our DFT code", "energy_above_hull_meV_per_atom": 0, "magnetic_order": "none"}, "run_times": {"this_property": ["Our DFT code, r²SCAN single point with Bader charges (8 atoms, 640 k-points): 16 s on 4 vCPUs (AMD EPYC)."]}}